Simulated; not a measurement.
{"formula": "Sb4Se3S3", "space_group": "Pmc2_1", "property": "point defect", "of": {"defect": "Se on S's site", "site": ["S", "2a", 0, 0.3099, 0.8472]}, "method": {"name": "r²SCAN+rVV10 supercell at one k-point, searched from several starting structures in PBEsol, corrected for its size, and set against HSE06's band edges", "program": "VASP 6.6.1, with our DFT code for the band edges and the permittivity, and pydefect 0.10.1 for the correction", "known_error": "This sort of defect wasn't checked systematically, but donors' levels deeper than 0.1 eV were 0.4 eV from measured ones on average, and anion vacancies' 0.6 eV; formation energies were 0.5 eV off for Schottky and Frenkel pairs, nearly all in halides, and a like calculation of neutral oxygen vacancies was 0.8 eV off."}, "notes": ["Charges from +2 to −4 were calculated, in a supercell of 60 atoms whose images lie 11.4 Å apart. There, at one mean-value k-point, away from Γ, VASP relaxed 26 defect structures with PBEsol, and then, with r²SCAN+rVV10, the best at each charge that the defect held. A relaxation stops, often at its first step in the second functional, once it is predicted to gain under 4 meV more in the first or 8 meV in the second, and that gain is counted. One that runs out of steps may have up to 50 meV left. The size correction (after Kumagai and Oba) uses a static permittivity of 12 to 130 by axis. Of three sites it is on the one that is lowest at a charge of 0, by 0.00 and 0.03 eV in PBEsol. Its other charges were started only there, and on another site its levels may differ.", "An electron that might trap itself beside it wasn't sought. Only the nearest neighbours are listed, so longer bonds may be left out.", "The remaining notes are on the crystal's structure and ground state.", "Without spin–orbit coupling, a narrow gap in r²SCAN+rVV10 of a compound of Sb, Te, Hg or Tl can be too wide as well as too narrow."], "caution": "Some of these results are doubtful; see the notes after them.", "values": {"stable_charges": null, "transition_levels": null, "formation_energy_with_fermi_level_at_valence_band_top_eV": null, "formation_energy_with_fermi_level_in_mid_gap_eV": null}, "structure": {"cell": {"a": 3.913, "b": 11.407, "c": 11.611}, "sites": [["Sb", "2a", 0, 0.0885, 0], ["Sb", "2a", 0, 0.2937, 0.3222], ["Sb", "2b", 0.5, 0.2098, 0.6225], ["Sb", "2b", 0.5, 0.4212, 0.9395], ["Se", "2a", 0, 0.049, 0.6869], ["Se", "2a", 0, 0.3815, 0.5285], ["Se", "2b", 0.5, 0.1233, 0.4152], ["S", "2a", 0, 0.3099, 0.8472], ["S", "2b", 0.5, 0.1968, 0.0932], ["S", "2b", 0.5, 0.4454, 0.2651]], "relaxed_in": "r²SCAN+rVV10", "starting_structure": "a calculated one from the Materials Project"}, "ground_state": {"method": "r²SCAN+rVV10", "program": "our DFT code", "energy_above_hull_meV_per_atom": 7, "magnetic_order": "none"}, "notes_on_the_results": {"notes": ["The band edges are HSE06's, by our DFT code, 1.5 eV apart. Aligned by the mean electrostatic potential, HSE06's valence-band top lies 0.21 eV below r²SCAN+rVV10's, and its conduction-band bottom 0.15 eV above r²SCAN+rVV10's, whose gap is 1.13 eV with the supercell's settings. These values leave out spin–orbit coupling, which narrows the ground state's gap by 0.05 eV. Unless it is said below, a deep level stays put while those edges move, so its depth changes by that edge's shift.", "The defect's levels aren't settled, since at a charge of −4 the whole cell rearranged. Started from the same rearrangement, the perfect supercell gains nothing that matters in PBEsol, so the rearrangement is the defect's own, and reaches too far for this cell.", "The study goes on without counting those runs of the defect, so none of the numbers below is settled. That leaves no calculated state at a charge of −4, though one there may be stable. It may lie far lower, so any formation energy below may be far too high, and any charge beyond those that were calculated is a guess. As the Fermi level rises through the gap, the defect's charge goes from +2 to 0, then −2. (+2/0) lies 0.12 eV above the valence-band top and 1.37 eV below the conduction-band bottom. It takes more than one electron at once, and there the charge +1 lies at most 0.12 eV higher (which is what a free hole adds to the charge of 0), so the size of any negative U isn't known. (0/−2) isn't settled: at a charge of −1, its hole might trap itself in so polar a crystal, and no distortion that would trap it was calculated. Whatever that state's energy, the charges 0 and −2 cross 1.25 eV above the valence-band top and 0.24 eV below the conduction-band bottom. The charge of 0 may not be stable at all, since the state at a charge of −1 may lie lower.", "At a charge of 0, it has 3 Sb at 2.69 to 3.11 Å, where S had 3 Sb at 2.57 to 3.09 Å. At a charge of +2, it has 1 S at 2.25 Å and 1 Sb at 2.71 Å, where S had 3 Sb at 2.57 to 3.09 Å (of which 2 Sb are now 2.93 to 3.80 Å away), and lies 0.6 Å off the site, and one S atom has moved 0.8 Å towards the defect's site. At a charge of −2, it has 3 Sb at 2.70 to 2.96 Å, where S had 3 Sb at 2.57 to 3.09 Å, and 2 Sb atoms have moved 0.8 to 0.9 Å off their sites.", "Formation energy, not settled: −0.02 eV with the Fermi level in mid-gap (−0.26 eV at the valence-band top and −0.51 eV at the conduction-band bottom), under the conditions of growth that favour the defect most, with chemical potentials, counted from the elements at 0 K, of 0.00 eV for Se and −0.05 eV for S, in equilibrium with solid Sb₂S₃ from the Materials Project and solid Sb₂Se₃ from the Materials Project. Where the energy is below zero, the defect would form until it had moved the Fermi level. These energies put the crystal 7 meV per atom above its competing phases of other formulas, which is within the functional's error, so it is taken as level with them, which narrows the chemical potentials' range or fixes them.", "At a charge of −3 and −4 at least one starting structure didn't settle, or rearranged the whole cell, and is left out. That near the valence-band top, and at so high a charge, (+2/0) may not lie in the gap at all, given the error of the correction for the cell's size.", "These further numbers aren't settled. A state at a charge of −4 isn't counted, since the whole cell rearranged. If it is counted, then by r²SCAN+rVV10's own states, at +2, 0, −2, −3 and −4, (0/−4) lies 0.37 eV below the conduction-band bottom. With a calculated band mass of 11 free-electron masses, a hydrogen-like model would bind the hole at a charge of −1 by roughly 0.19 eV, though it doesn't hold for so tight an orbit."]}, "run_times": {"this_property": ["Our DFT code, r²SCAN single point, 2 runs (20 atoms): 11 s (20 k-points) and 1.7 min (90 k-points) on 4 vCPUs.", "Our DFT code, r²SCAN single point with band energies, 3 runs (20 atoms): from 8 s (48 k-points, bands at 4 k-points) to 37 s (20 k-points, bands at 60 k-points) on 16 vCPUs, summing to 73 s.", "Our DFT code, r²SCAN single point with band energies (20 atoms, 20 k-points, bands at 13 k-points): 23 s on 4 vCPUs (AMD EPYC 9R45).", "Our DFT code, HSE06 single point with band energies (20 atoms, 32 k-points, bands at 2 k-points): 2.9 min on 32 vCPUs (AMD EPYC).", "Our DFT code, r²SCAN DFPT Γ-point phonons, permittivity and Born charges with their ground state (20 atoms, 40 k-points, 160-point k-mesh for the density and further k-points of its own for the field's response): 13 s on one H100 GPU.", "Our DFT code, r²SCAN DFPT Γ-point phonons with their ground state (20 atoms, 162 k-points): 4.8 min on 16 vCPUs (AMD EPYC).", "pydefect, finite-size charge corrections, 25 runs: 2 to 3 s each on 4 vCPUs, summing to 61 s.", "Its runs, timed or not, include those on the perfect crystal, and any on an element, but not those behind its hull of competing phases."]}}